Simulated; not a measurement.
{"formula": "RbKCeBr6", "space_group": "P-31c", "property": "electric field gradients and quadrupole couplings", "method": {"name": "r²SCAN+rVV10", "program": "dft", "known_error": "In our tests on 74 crystals, 83 quadrupole couplings of various elements lay typically 10% from the measured ones, and within 25% four times in five, though small ones can be far off."}, "notes": ["The gradients are for atoms at rest. Vzz is the tensor's principal value of largest size. A coupling is the size of eQVzz/h, for the isotope's tabulated quadrupole moment Q (Stone, IAEA, INDC(NDS)-0833, 2021).", "Spin–orbit coupling is left out, which can move the gradients at and beside Ce. In our tests it moved some heavy elements' by next to nothing, and Bi's in Bi₂Se₃ by over half.", "The remaining notes are on the crystal's structure and ground state.", "r²SCAN leaves the 4f electron of trivalent Ce at the Fermi level, which can make an insulator a metal. A partly filled 4f shell has several states in r²SCAN, and a calculation can end in one that is up to 0.1 eV per atom above the lowest.", "The gap of a halide in r²SCAN+rVV10 is typically 25 to 35% too narrow, by our tests."], "caution": "The crystal's structure or ground state is in some doubt; see the notes after the results.", "values": {"sites": {"Rb": {"Vzz_1e21_V_per_m2": 1.74, "asymmetry": 0.0, "isotope": "87Rb", "quadrupole_coupling_size_MHz": 5.61, "highest_NQR_line_MHz": 2.8}, "K": {"Vzz_1e21_V_per_m2": 0.67, "asymmetry": 0.0, "isotope": "39K", "quadrupole_coupling_size_MHz": 0.983, "highest_NQR_line_MHz": 0.491}, "Ce": {"Vzz_1e21_V_per_m2": 0.63, "asymmetry": 0.0}, "Br": {"Vzz_1e21_V_per_m2": 8.85, "asymmetry": 0.25, "Vzz_axis": "towards a neighbouring Ce", "isotope": "79Br", "quadrupole_coupling_size_MHz": 66.1, "highest_NQR_line_MHz": 33.4}}}, "structure": {"cell": {"a": 8.041, "c": 12.926}, "sites": [["Rb", "2b", 0, 0, 0], ["K", "2c", "1/3", "2/3", 0.25], ["Ce", "2d", "2/3", "1/3", 0.25], ["Br", "12i", 0.0443, 0.3888, 0.6262]], "relaxed_in": "r²SCAN+rVV10", "starting_structure": "a calculated one from the Alexandria database"}, "ground_state": {"method": "r²SCAN+rVV10", "program": "dft", "energy_above_hull_meV_per_atom": 48, "magnetic_order": "none"}, "notes_on_the_results": {"notes": ["By Löwdin's projections, Br's p orbital along the axis of Vzz holds 1.73 electrons, and the two across it 1.86 each on average. These counts move charge from anions to cations, so they compare only between sites with like neighbours, and to about 0.03 electron. In our tests an imbalance of under 0.2 electron followed the gradient poorly.", "The remaining notes are on the crystal's structure and ground state.", "Its Ce comes out tetravalent, with no moment, which is doubtful in a compound without N, O, F or Cl: in our tests Ce was trivalent in all 30 such compounds that had a gap and a measured structure, though most of their formulas ask for that. So the real crystal, if it exists, may have moments on Ce, and then a narrower gap or none, whatever the method's usual error."]}, "run_times": {"this_property": ["r²SCAN+rVV10 single point with electric field gradients (18 atoms, 75 k-points): 36 s on 16 vCPUs (Intel Xeon).", "r²SCAN+rVV10 single point (18 atoms, 75 k-points): 37 s on 16 vCPUs (Intel Xeon).", "Together these used 19 vCPU-minutes."]}}